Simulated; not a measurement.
{"formula": "YBiSe3", "space_group": "P2_1/m", "property": "Seebeck coefficient against doping and temperature", "of": {"carriers": "holes"}, "method": {"name": "Boltzmann equation at a constant relaxation time, on HSE06's bands with spin–orbit coupling, as our own script fitted them to its levels and r²SCAN's", "program": "The DFT code and BoltzTraP2 26.3.1", "known_error": "In our tests on 16 doped crystals with gaps under 1 eV in r²SCAN, it missed 66 measured coefficients by 20 μV/K in the median, and nine in ten by under 70. Our checks add no k-points between the lines that a note describes, so a value can occasionally be off by several times what they show, above all where many bands cross near an edge, as in a supercell."}, "notes": ["Each mass is that of one parabolic band with as many holes and the same conductivity or Seebeck coefficient. Those are of the holes alone, and count the undoped crystal's own among them.", "The values without an axis are for grains of all orientations side by side. In so low a symmetry the axes are the conductivity's principal ones, which are found anew at each doping and temperature.", "While one sign of carrier conducts, the coefficient depends on how the relaxation time changes with energy, and not on its length. The second set of values has scattering in proportion to the density of states, which in doped crystals missed measurements by more, nearly always falling short, and sometimes had the wrong sign.", "The highest power factor is sought among the dopings of 10¹⁷ to 10²¹ per cm³ that give the coefficient the carriers' own sign, and leave the Fermi level within 0.5 eV of the gap.", "Doping only moves the Fermi level in the static crystal's bands, which is crude at 10²¹ per cm³. Phonon drag and polarons are left out, and whether the crystal can be so doped or so heated isn't calculated.", "The remaining notes are on the crystal's structure and ground state.", "Without spin–orbit coupling, the gap in r²SCAN+rVV10 of a compound of Pb, Bi or Po can be far wider than the real one, as it is in PbTe and Bi₂Te₃.", "With spin–orbit coupling a gap in r²SCAN+rVV10 is usually too narrow, so it needn't be nearer the real one than the gap without."], "caution": "Some of these results are doubtful; see the notes after them.", "values": {"net_doping_per_cm3": [1e+18, 1e+19, 1e+20, 1e+21], "seebeck_coefficient_microvolt_per_K": {"300 K": [463, 267, 96, 28], "600 K": [546, 349, 163, 64], "900 K": [582, 412, 224, 100]}, "seebeck_coefficient_with_scattering_by_density_of_states_microvolt_per_K": {"300 K": [433, 237, 66, -71], "600 K": [502, 305, 114, -46], "900 K": [514, 350, 156, -12]}, "seebeck_coefficient_by_axis_microvolt_per_K": {"best conducting": {"300 K": [449, 253, 83, 0], "600 K": [527, 329, 142, 17], "900 K": [562, 382, 191, 45]}, "second": {"300 K": [497, 299, 116, 51], "600 K": [576, 378, 187, 99], "900 K": [584, 448, 259, 142]}, "third": {"300 K": [493, 296, 115, 43], "600 K": [582, 385, 197, 87], "900 K": [637, 454, 264, 121]}}, "conductivity_over_relaxation_time_1e18_per_ohm_m_s": {"300 K": [0.051, 0.5, 4.6, 19], "600 K": [0.044, 0.43, 4.0, 19], "900 K": [0.035, 0.34, 3.1, 17]}, "conductivity_over_relaxation_time_by_axis_1e18_per_ohm_m_s": {"best conducting": {"300 K": [0.11, 1.1, 8.5, 23], "600 K": [0.082, 0.81, 6.9, 22], "900 K": [0.058, 0.56, 4.9, 19]}, "second": {"300 K": [0.026, 0.27, 3.2, 18], "600 K": [0.029, 0.29, 3.0, 18], "900 K": [0.028, 0.26, 2.5, 18]}, "third": {"300 K": [0.018, 0.19, 2.2, 17], "600 K": [0.02, 0.21, 2.1, 16], "900 K": [0.02, 0.19, 1.9, 14]}}, "undoped_seebeck_coefficient_microvolt_per_K": {"600 K": -59, "900 K": -56}, "undoped_seebeck_coefficient_with_scattering_by_density_of_states_microvolt_per_K": {"600 K": -244, "900 K": -150}, "undoped_seebeck_coefficient_by_axis_microvolt_per_K": {"best conducting": {"600 K": 182, "900 K": 99}, "second": {"600 K": -484, "900 K": -337}, "third": {"600 K": 305, "900 K": 327}}, "undoped_conductivity_over_relaxation_time_1e18_per_ohm_m_s": {"600 K": 0.00019, "900 K": 0.0093}, "undoped_conductivity_over_relaxation_time_by_axis_1e18_per_ohm_m_s": {"best conducting": {"600 K": 0.00028, "900 K": 0.012}, "second": {"600 K": 0.00022, "900 K": 0.012}, "third": {"600 K": 6.8e-05, "900 K": 0.0036}}, "undoped_carriers_of_each_sign_per_cm3": {"600 K": 2000000000000000.0, "900 K": 1.2e+17}, "fermi_level_below_the_valence_band_top_eV": {"300 K": [-0.08, -0.02, 0.08, 0.31], "600 K": [-0.21, -0.09, 0.05, 0.28], "900 K": [-0.38, -0.2, -0.01, 0.25]}, "conductivity_mass_in_electron_masses": {"300 K": [0.56, 0.56, 0.61, 1.5], "600 K": [0.64, 0.65, 0.71, 1.5], "900 K": [0.83, 0.84, 0.91, 1.6]}, "seebeck_mass_in_electron_masses": {"300 K": [0.79, 0.78, 0.74, 0.94], "600 K": [0.75, 0.75, 0.74, 1.1], "900 K": [0.82, 0.83, 0.85, 1.2]}, "highest_power_factor_over_relaxation_time_1e10_W_per_m_K2_s": {"300 K": 4.8, "600 K": 11, "900 K": 18}, "doping_at_that_power_factor_per_cm3": {"300 K": 4e+19, "600 K": 1e+20, "900 K": 3e+20}, "seebeck_coefficient_at_that_power_factor_microvolt_per_K": {"300 K": 151, "600 K": 160, "900 K": 149}, "gap_of_these_bands_eV": 1.04}, "structure": {"cell": {"a": 7.117, "b": 4.118, "c": 10.389, "beta": 100.81}, "sites": [["Y", "2e", 0.235, 0.25, 0.4784], ["Bi", "2e", 0.3505, 0.25, 0.8555], ["Se", "2e", 0.5559, 0.25, 0.3531], ["Se", "2e", 0.748, 0.25, -0.0154], ["Se", "2e", 0.9761, 0.25, 0.6638]], "relaxed_in": "r²SCAN+rVV10", "starting_structure": "a calculated one from the Alexandria database"}, "ground_state": {"method": "r²SCAN+rVV10", "program": "dft", "energy_above_hull_meV_per_atom": 36, "magnetic_order": "none"}, "notes_on_the_results": {"notes": ["The bands are r²SCAN's, corrected by a fit to HSE06's own levels at 38 k-points. Near the edges the fit misses a point that is left out of it by about 4 meV, on average.", "The bands have a gap of 1.04 eV, against a gap of 0.85 eV in r²SCAN with spin–orbit coupling.", "Within 0.3 eV of their top, the valence bands have maxima at the zone-boundary point k = (0, 0, 0.5) (one valley). Here k is in the reciprocal axes of the conventional cell. Valleys with a barrier of under 15 meV between them count as one. Where two bands cross, the interpolation can make the crossing look like a valley.", "The sums count the calculated bands' states within 1.2 eV of the band edges, with BoltzTraP2's limit on the Fermi function's argument (fd._FD_XMAX) set to 60. For the second set, our script finds the mean squared velocity at each energy in bins of 0.005 meV, on up to eight randomly shifted k-meshes.", "BoltzTraP2 interpolated the bands from 735 k-points that symmetry leaves distinct, and misses further points near the edges by about 1 meV. The crystal's lattice planes lie up to 10.2 Å apart, so each k-point near a band edge was put on a line of 12 across the zone, at right angles to those planes. As a check, the sums were repeated with lines of half as many, and with a Fourier series that is smoother from one line to the next, each time with other random shifts. That changes the given tables of Seebeck coefficients and conductivities by 1% or less, with a coefficient's size taken as at least 86 μV/K and at most 500.", "The undoped crystal's own electrons and holes change the coefficient by 10 μV/K or more up to 10¹⁸ per cm³ at 900 K, and the second set's often at heavier doping and lower temperature too. Those values hang on the gap, and on giving electrons and holes the same relaxation time.", "The undoped values hang on the gap, and the coefficient above all on the assumption that electrons and holes have the same relaxation time. At 600 K they hold only for a perfect crystal, since a real one's defects can outnumber so few carriers. At 300 K so few carriers cross the gap that they aren't given."]}, "run_times": {"this_property": ["r²SCAN single point, 2 runs (10 atoms): 10 s (36 k-points) and 18 s (144 k-points) on 4 vCPUs (AMD EPYC).", "r²SCAN single point with band energies (10 atoms, 36 k-points, bands at 89 k-points): 8 s on 16 vCPUs (AMD EPYC).", "r²SCAN single point with band energies, 2 runs (10 atoms, 36 k-points): 14 s (bands at 19 k-points) and 16 s (bands at 41 k-points) on 4 vCPUs (AMD EPYC).", "r²SCAN+SOC single point with band energies, 8 runs (10 atoms, 36 k-points): from 12 s (bands at 17 k-points) to 67 s (bands at 68 k-points) on 16 vCPUs, summing to 4.2 min.", "Gaussian-process model of a hybrid's correction to the bands, 3 runs: 1 to 2 s each on 4 vCPUs (AMD EPYC), summing to 5 s.", "HSE06+SOC single point with band energies, 3 runs (10 atoms, 18 k-points, light settings): from 87 s (bands at 9 k-points) to 99 s (bands at 12 k-points) on 32 vCPUs (Intel Xeon), summing to 4.6 min.", "r²SCAN+SOC single point with band energies, 5 runs (10 atoms, 36 k-points): from 29 s (bands at 90 k-points) to 45 s (bands at 91 k-points) on 16 vCPUs (Intel Xeon), summing to 3.1 min.", "BoltzTraP2, band interpolation and Boltzmann transport, 3 runs (10 atoms, 8 bands): from 12 s (735 irreducible k-points) to 16 s (609 irreducible k-points) on 4 vCPUs (AMD EPYC), summing to 41 s.", "BoltzTraP2, band interpolation and search for valleys (10 atoms, 8 bands, 290 irreducible k-points): 4 s on 4 vCPUs (AMD EPYC).", "Together these used 4.6 vCPU-hours."]}}